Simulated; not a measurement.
{"material": "amorphous Ti₀.₈Ga₀.₂O₁.₉ on GaAs", "family": "amorphous insulators on silicon, germanium and other cubic channels", "design": {"channel": "GaAs", "host": "Ti", "guest": "Ga", "share": 0.2, "nitrogen": 0}, "what": "one periodic stack of amorphous Ti₀.₈Ga₀.₂O₁.₉ and GaAs(001), with two interfaces", "formula": "Ga58Ti40As40O107", "method": "A stack is periodic, with two abrupt interfaces on GaAs(001), and has no native oxide, interlayer, hydrogen or fixed charge. Both of the channel's faces end in Ga. The insulator has just enough extra anions to take the electrons of the faces' cut bonds. The insulator was melted and quenched between the faces by the learned potential PET-MAD, with every mass set to 25 u, under restraints that keep the channel whole, its back bonds free of anions, the anions apart and the film unpolarised. Then r²SCAN relaxed it for up to about eight steps at one k-point, with the channel's inner planes held, and lined up the two sides by the potentials at their atoms. The insulator's edges are medians over 6 cells of the glass alone, which PET-MAD quenched and r²SCAN relaxed. They are from PBE0 with 1/ε∞ of exact exchange, in one snapshot of PET-MAD's zero-point and 300 K vibrations. The channel's edges are HSE06's at r²SCAN's lattice, with the valence edge raised as spin–orbit coupling raises r²SCAN's. The code is our DFT code, but for the channel's lattice and spin–orbit shift and the glass's ε∞, which are VASP's.", "check_against_measurements": {"summary": "This method failed its check, against internal photoemission from one group on 12 channels and photoemission from seven groups on silicon. Between channels, a change in the insulator's conduction edge over the channel's valence edge was 0.68 eV off (root mean square), where 0.5 was allowed and predicting no change gives 0.70. A change of insulator was 0.69 eV off for electrons, against 0.64, and 0.87 for holes, against 0.92. Without silica, both were about twice as far off as predicting no change. Against internal photoemission, the conduction edges of insulators other than silica lay 0.5 eV too low on silicon, on average, and 0.5 eV too high on germanium. Barriers for holes were 0.7 eV too high on average, and Al₂O₃'s and HfO₂'s on silicon 0.9 to 2.3 eV too high. Nine of the alloy channels weren't compared, SiGe among them. The channel's gap, which the barrier for electrons subtracts, is unchecked, as are the density, the permittivity and the bonds.", "properties": {}}, "caveats": ["The potential feels no long-range field, and it sets where the ions near the interface end up, and so the interface's dipole. Melting eight pairs again in r²SCAN moved their mean barriers by up to 0.7 eV, and the standard errors leave that out.", "A stack has a gap if r²SCAN gives it over 0.3 eV at its one k-point. The others are averaged in, and the mean is unsound if they are the majority.", "By our own rule, a cell is partly crystallised if its cations' strongest Bragg peak is over half a perfect crystal's. Glassy ones have 0.15 to 0.4 of it, and some lie between.", "The hybrid's gaps of these glasses can miss those of real films by about 2 eV either way. Silica's is 9.9 eV against a measured 8.9 (Afanas'ev and Stesmans, 2000)."], "this_stack": {"electron_barrier_ev": 0.603, "hole_barrier_ev": 2.999, "r2scan_gap_at_one_k_point_ev": 1.235}, "mean_of_all_stacks": {"electron_barrier_ev": 0.696, "hole_barrier_ev": 2.906, "percent_with_a_gap": 90.0}, "partly_crystallised": false, "strongest_bragg_peak_of_the_cations": 0.196, "mean_atom_of_the_channel_faces": {"bonds_to_insulator_anions": 2.125, "bonds_to_insulator_cations": 0.188, "bonds_along_the_face": 0.0, "share_with_under_four_bonds": 0.0}, "largest_force_left_ev_angstrom": 0.071, "quench_ps": 13.8, "structure_from_learned_potential": {"lattice_angstrom": [[11.336, 0.0, 0.0], [0.0, 11.336, 0.0], [0.0, 0.0, 33.819]], "sites_fractional": [["Ga", 0.9932, 0.9882, 0.4078], ["Ga", 0.2387, 0.2766, 0.4332], ["Ga", 0.0031, 0.527, 0.4203], ["Ga", 0.229, 0.7269, 0.4182], ["Ga", 0.519, 0.0168, 0.4188], ["Ga", 0.7403, 0.2323, 0.4302], ["Ga", 0.5333, 0.5188, 0.4118], ["Ga", 0.7713, 0.7661, 0.4144], ["As", 0.1203, 0.3794, 0.3824], ["As", 0.3681, 0.136, 0.3843], ["As", 0.1371, 0.8711, 0.374], ["As", 0.375, 0.6224, 0.3778], ["As", 0.6392, 0.3649, 0.3787], ["As", 0.8663, 0.1279, 0.3753], ["As", 0.6292, 0.8828, 0.3762], ["As", 0.8819, 0.6321, 0.3731], ["Ga", 0.9987, 0.25, 0.3368], ["Ga", 0.2607, 0.0073, 0.3365], ["Ga", 0.0054, 0.7533, 0.3329], ["Ga", 0.2478, 0.4963, 0.3365], ["Ga", 0.4979, 0.2491, 0.338], ["Ga", 0.7511, 0.003, 0.3335], ["Ga", 0.5016, 0.7538, 0.3362], ["Ga", 0.7542, 0.4998, 0.3355], ["As", 0.125, 0.125, 0.2933], ["As", 0.375, 0.375, 0.2933], ["As", 0.125, 0.625, 0.2933], ["As", 0.375, 0.875, 0.2933], ["As", 0.625, 0.125, 0.2933], ["As", 0.875, 0.375, 0.2933], ["As", 0.625, 0.625, 0.2933], ["As", 0.875, 0.875, 0.2933], ["Ga", 0.0, 0.0, 0.2514], ["Ga", 0.25, 0.25, 0.2514], ["Ga", 0.0, 0.5, 0.2514], ["Ga", 0.25, 0.75, 0.2514], ["Ga", 0.5, 0.0, 0.2514], ["Ga", 0.75, 0.25, 0.2514], ["Ga", 0.5, 0.5, 0.2514], ["Ga", 0.75, 0.75, 0.2514], ["As", 0.125, 0.375, 0.2095], ["As", 0.375, 0.125, 0.2095], ["As", 0.125, 0.875, 0.2095], ["As", 0.375, 0.625, 0.2095], ["As", 0.625, 0.375, 0.2095], ["As", 0.875, 0.125, 0.2095], ["As", 0.625, 0.875, 0.2095], ["As", 0.875, 0.625, 0.2095], ["Ga", 0.0, 0.25, 0.1676], ["Ga", 0.25, 0.0, 0.1676], ["Ga", 0.0, 0.75, 0.1676], ["Ga", 0.25, 0.5, 0.1676], ["Ga", 0.5, 0.25, 0.1676], ["Ga", 0.75, 0.0, 0.1676], ["Ga", 0.5, 0.75, 0.1676], ["Ga", 0.75, 0.5, 0.1676], ["As", 0.125, 0.125, 0.1257], ["As", 0.375, 0.375, 0.1257], ["As", 0.125, 0.625, 0.1257], ["As", 0.375, 0.875, 0.1257], ["As", 0.625, 0.125, 0.1257], ["As", 0.875, 0.375, 0.1257], ["As", 0.625, 0.625, 0.1257], ["As", 0.875, 0.875, 0.1257], ["Ga", 0.0116, 0.9979, 0.0828], ["Ga", 0.2426, 0.255, 0.0831], ["Ga", 0.9976, 0.5045, 0.0832], ["Ga", 0.2462, 0.7502, 0.0808], ["Ga", 0.5014, 0.9986, 0.0857], ["Ga", 0.7545, 0.2492, 0.0819], ["Ga", 0.5013, 0.4969, 0.0822], ["Ga", 0.7459, 0.752, 0.0855], ["As", 0.1282, 0.3905, 0.0396], ["As", 0.3653, 0.1111, 0.045], ["As", 0.1306, 0.8795, 0.035], ["As", 0.3736, 0.6219, 0.0393], ["As", 0.6255, 0.3714, 0.0384], ["As", 0.8936, 0.1285, 0.043], ["As", 0.6271, 0.8804, 0.0442], ["As", 0.8652, 0.6308, 0.043], ["Ga", 0.9948, 0.2736, 0.9993], ["Ga", 0.2877, 0.9844, 0.9913], ["Ga", 0.9674, 0.7746, 0.0009], ["Ga", 0.2813, 0.4758, 0.9933], ["Ga", 0.4825, 0.2347, 0.0056], ["Ga", 0.7799, 0.9837, 0.0061], ["Ga", 0.4998, 0.7588, 0.0034], ["Ga", 0.7136, 0.5434, 0.0005], ["O", 0.1131, 0.5445, 0.6039], ["O", 0.564, 0.9564, 0.7187], ["O", 0.1575, 0.3656, 0.662], ["O", 0.4822, 0.4858, 0.9261], ["O", 0.7702, 0.1682, 0.5381], ["Ga", 0.2214, 0.4159, 0.6155], ["O", 0.1642, 0.9684, 0.5654], ["O", 0.755, 0.1859, 0.8276], ["O", 0.0768, 0.0617, 0.4477], ["O", 0.9423, 0.9944, 0.5875], ["O", 0.6985, 0.3876, 0.5733], ["O", 0.43, 0.4684, 0.705], ["O", 0.8234, 0.1983, 0.9106], ["Ti", 0.7012, 0.726, 0.8128], ["O", 0.8601, 0.8729, 0.9785], ["O", 0.5587, 0.2173, 0.5941], ["Ti", 0.552, 0.1166, 0.7224], ["O", 0.2705, 0.6653, 0.8681], ["O", 0.9136, 0.4211, 0.6048], ["O", 0.3557, 0.2505, 0.9036], ["O", 0.9267, 0.601, 0.5457], ["O", 0.2517, 0.0382, 0.784], ["Ti", 0.4138, 0.0949, 0.9047], ["O", 0.5046, 0.1586, 0.9537], ["Ti", 0.8291, 0.3002, 0.5762], ["O", 0.0049, 0.2385, 0.8249], ["O", 0.0083, 0.6134, 0.8866], ["O", 0.9003, 0.0376, 0.8517], ["O", 0.2983, 0.1151, 0.5993], ["Ti", 0.6195, 0.6042, 0.9202], ["O", 0.8038, 0.6461, 0.6104], ["O", 0.6004, 0.6511, 0.9786], ["O", 0.396, 0.3456, 0.6229], ["O", 0.1314, 0.503, 0.5127], ["O", 0.3143, 0.5605, 0.6241], ["Ti", 0.4058, 0.8365, 0.4957], ["Ga", 0.8991, 0.8424, 0.4858], ["O", 0.9319, 0.3614, 0.5303], ["O", 0.8169, 0.6208, 0.8234], ["O", 0.8503, 0.009, 0.6797], ["O", 0.4538, 0.6958, 0.914], ["O", 0.5507, 0.3136, 0.8317], ["Ti", 0.6321, 0.1407, 0.5008], ["Ti", 0.6345, 0.6399, 0.4773], ["Ti", 0.1544, 0.6634, 0.5003], ["O", 0.4016, 0.867, 0.9739], ["O", 0.8505, 0.0283, 0.7661], ["Ga", 0.3525, 0.8245, 0.9222], ["O", 0.0842, 0.1035, 0.8998], ["O", 0.7052, 0.7725, 0.7616], ["O", 0.7679, 0.7483, 0.471], ["O", 0.6447, 0.3092, 0.93], ["O", 0.4694, 0.4096, 0.5408], ["O", 0.6213, 0.7576, 0.58], ["O", 0.4904, 0.1868, 0.5105], ["O", 0.1318, 0.2723, 0.4778], ["O", 0.3839, 0.3498, 0.9806], ["O", 0.7161, 0.9781, 0.9159], ["O", 0.874, 0.3897, 0.8751], ["Ti", 0.0999, 0.349, 0.5254], ["Ti", 0.299, 0.9617, 0.8292], ["O", 0.9547, 0.8547, 0.9007], ["O", 0.9211, 0.999, 0.5063], ["Ti", 0.7927, 0.8602, 0.895], ["O", 0.3643, 0.8299, 0.8109], ["O", 0.6533, 0.2978, 0.4772], ["O", 0.2888, 0.8125, 0.6176], ["O", 0.7086, 0.7293, 0.9047], ["O", 0.3785, 0.9398, 0.8859], ["Ti", 0.5376, 0.1546, 0.8292], ["Ga", 0.4771, 0.3259, 0.9327], ["O", 0.456, 0.1744, 0.763], ["Ti", 0.4599, 0.559, 0.7472], ["O", 0.8768, 0.2098, 0.4603], ["O", 0.1817, 0.3148, 0.5734], ["O", 0.0285, 0.6638, 0.967], ["O", 0.4127, 0.5088, 0.8514], ["O", 0.4436, 0.9391, 0.4596], ["O", 0.6371, 0.6455, 0.4221], ["O", 0.0805, 0.148, 0.6328], ["O", 0.9675, 0.217, 0.709], ["O", 0.5646, 0.5217, 0.6249], ["Ti", 0.848, 0.1141, 0.7194], ["O", 0.5363, 0.5025, 0.4675], ["Ti", 0.4935, 0.3507, 0.4899], ["Ti", 0.1058, 0.229, 0.6804], ["Ga", 0.8663, 0.4956, 0.5077], ["O", 0.0567, 0.7577, 0.5951], ["O", 0.7222, 0.9781, 0.5977], ["Ga", 0.7732, 0.6941, 0.5549], ["O", 0.525, 0.7337, 0.498], ["O", 0.1525, 0.9197, 0.8459], ["O", 0.2364, 0.2962, 0.7933], ["Ti", 0.9295, 0.5326, 0.8505], ["Ti", 0.6096, 0.8046, 0.7192], ["O", 0.1161, 0.2519, 0.9637], ["O", 0.743, 0.5185, 0.9464], ["O", 0.2399, 0.5449, 0.9419], ["O", 0.8849, 0.3514, 0.9693], ["Ti", 0.1162, 0.6636, 0.925], ["O", 0.116, 0.6296, 0.4439], ["Ti", 0.9973, 0.1417, 0.4839], ["O", 0.6995, 0.1771, 0.7212], ["O", 0.8318, 0.2014, 0.6162], ["O", 0.0451, 0.4803, 0.8192], ["O", 0.6426, 0.0953, 0.4462], ["Ti", 0.1243, 0.3411, 0.8292], ["O", 0.6136, 0.0352, 0.8013], ["O", 0.3859, 0.1094, 0.8426], ["Ti", 0.8016, 0.0106, 0.5487], ["O", 0.5678, 0.1194, 0.8832], ["O", 0.0486, 0.1744, 0.5396], ["Ti", 0.2899, 0.177, 0.7625], ["Ti", 0.7715, 0.0223, 0.8113], ["Ti", 0.3585, 0.5658, 0.9014], ["O", 0.6483, 0.7478, 0.6688], ["O", 0.9042, 0.8709, 0.4318], ["Ti", 0.6772, 0.1335, 0.9312], ["Ga", 0.3232, 0.9464, 0.589], ["Ti", 0.0279, 0.8743, 0.5619], ["O", 0.4187, 0.9038, 0.5457], ["O", 0.4776, 0.9917, 0.6122], ["Ti", 0.7983, 0.3687, 0.9262], ["O", 0.2216, 0.1785, 0.7138], ["O", 0.2769, 0.7545, 0.4714], ["Ga", 0.4272, 0.4828, 0.6532], ["Ga", 0.5756, 0.922, 0.5742], ["O", 0.4806, 0.1586, 0.6766], ["O", 0.7074, 0.1081, 0.9813], ["O", 0.1547, 0.3306, 0.8817], ["O", 0.8476, 0.8315, 0.5428], ["Ti", 0.1384, 0.1373, 0.5839], ["O", 0.195, 0.8013, 0.9299], ["O", 0.3382, 0.5958, 0.7808], ["Ti", 0.6494, 0.6657, 0.6247], ["O", 0.8901, 0.4955, 0.4563], ["O", 0.6502, 0.9812, 0.5263], ["O", 0.5753, 0.4971, 0.7778], ["Ti", 0.8798, 0.2117, 0.8577], ["O", 0.3692, 0.3378, 0.4575], ["Ti", 0.2227, 0.6837, 0.598], ["Ti", 0.4466, 0.1549, 0.6243], ["Ti", 0.5603, 0.472, 0.8325], ["O", 0.2836, 0.0705, 0.9439], ["Ti", 0.1857, 0.2135, 0.9199], ["Ti", 0.9556, 0.566, 0.5974], ["Ti", 0.5415, 0.3775, 0.586], ["Ga", 0.84, 0.0454, 0.6288], ["O", 0.5499, 0.6794, 0.8252], ["O", 0.72, 0.5735, 0.5207], ["O", 0.4914, 0.7061, 0.7281], ["O", 0.046, 0.7847, 0.5087], ["O", 0.6518, 0.5138, 0.875], ["O", 0.7547, 0.8649, 0.8383], ["Ti", 0.0339, 0.9722, 0.8757], ["O", 0.2485, 0.6912, 0.5451], ["Ti", 0.3765, 0.6752, 0.8247]]}, "structure_after_r2scan": {"lattice_angstrom": [[11.336, 0.0, 0.0], [0.0, 11.336, 0.0], [0.0, 0.0, 33.819]], "sites_fractional": [["Ga", 0.9899, 0.9855, 0.4086], ["Ga", 0.2325, 0.2733, 0.4333], ["Ga", 0.9972, 0.5251, 0.4206], ["Ga", 0.2244, 0.724, 0.4185], ["Ga", 0.5139, 0.0156, 0.4176], ["Ga", 0.7399, 0.2259, 0.4285], ["Ga", 0.5274, 0.5159, 0.4109], ["Ga", 0.7656, 0.7638, 0.4142], ["As", 0.1161, 0.3785, 0.3827], ["As", 0.3641, 0.1362, 0.3841], ["As", 0.1345, 0.8698, 0.3747], ["As", 0.3706, 0.6216, 0.3778], ["As", 0.6365, 0.3629, 0.3789], ["As", 0.8664, 0.1263, 0.3751], ["As", 0.6254, 0.8812, 0.376], ["As", 0.879, 0.6315, 0.3732], ["Ga", 0.9983, 0.2497, 0.3365], ["Ga", 0.2584, 0.0059, 0.3365], ["Ga", 0.004, 0.7521, 0.3331], ["Ga", 0.2452, 0.4947, 0.3364], ["Ga", 0.4963, 0.2481, 0.3376], ["Ga", 0.749, 0.001, 0.3335], ["Ga", 0.4992, 0.7516, 0.336], ["Ga", 0.7521, 0.4983, 0.3356], ["As", 0.125, 0.125, 0.2933], ["As", 0.375, 0.375, 0.2933], ["As", 0.125, 0.625, 0.2933], ["As", 0.375, 0.875, 0.2933], ["As", 0.625, 0.125, 0.2933], ["As", 0.875, 0.375, 0.2933], ["As", 0.625, 0.625, 0.2933], ["As", 0.875, 0.875, 0.2933], ["Ga", 0.0, 0.0, 0.2514], ["Ga", 0.25, 0.25, 0.2514], ["Ga", 0.0, 0.5, 0.2514], ["Ga", 0.25, 0.75, 0.2514], ["Ga", 0.5, 0.0, 0.2514], ["Ga", 0.75, 0.25, 0.2514], ["Ga", 0.5, 0.5, 0.2514], ["Ga", 0.75, 0.75, 0.2514], ["As", 0.125, 0.375, 0.2095], ["As", 0.375, 0.125, 0.2095], ["As", 0.125, 0.875, 0.2095], ["As", 0.375, 0.625, 0.2095], ["As", 0.625, 0.375, 0.2095], ["As", 0.875, 0.125, 0.2095], ["As", 0.625, 0.875, 0.2095], ["As", 0.875, 0.625, 0.2095], ["Ga", 0.0, 0.25, 0.1676], ["Ga", 0.25, 0.0, 0.1676], ["Ga", 0.0, 0.75, 0.1676], ["Ga", 0.25, 0.5, 0.1676], ["Ga", 0.5, 0.25, 0.1676], ["Ga", 0.75, 0.0, 0.1676], ["Ga", 0.5, 0.75, 0.1676], ["Ga", 0.75, 0.5, 0.1676], ["As", 0.125, 0.125, 0.1257], ["As", 0.375, 0.375, 0.1257], ["As", 0.125, 0.625, 0.1257], ["As", 0.375, 0.875, 0.1257], ["As", 0.625, 0.125, 0.1257], ["As", 0.875, 0.375, 0.1257], ["As", 0.625, 0.625, 0.1257], ["As", 0.875, 0.875, 0.1257], ["Ga", 0.0111, 0.9974, 0.083], ["Ga", 0.2427, 0.2543, 0.0835], ["Ga", 0.9959, 0.5059, 0.0836], ["Ga", 0.2463, 0.7495, 0.0811], ["Ga", 0.5009, 0.9982, 0.0857], ["Ga", 0.754, 0.2494, 0.0821], ["Ga", 0.5008, 0.4968, 0.0823], ["Ga", 0.7453, 0.7517, 0.0855], ["As", 0.1262, 0.3896, 0.0407], ["As", 0.3619, 0.1086, 0.0451], ["As", 0.1279, 0.8766, 0.0352], ["As", 0.3713, 0.6197, 0.0393], ["As", 0.6245, 0.3708, 0.0381], ["As", 0.8924, 0.1278, 0.0431], ["As", 0.6256, 0.8792, 0.044], ["As", 0.8622, 0.6285, 0.0425], ["Ga", 0.9919, 0.274, 0.0005], ["Ga", 0.2825, 0.9812, 0.992], ["Ga", 0.9632, 0.7738, 0.0012], ["Ga", 0.2775, 0.4713, 0.9942], ["Ga", 0.4824, 0.2318, 0.0069], ["Ga", 0.7783, 0.9832, 0.0066], ["Ga", 0.4974, 0.7571, 0.0038], ["Ga", 0.7094, 0.542, 0.0001], ["O", 0.0843, 0.5661, 0.6168], ["O", 0.5584, 0.951, 0.7205], ["O", 0.1423, 0.3604, 0.666], ["O", 0.4743, 0.4834, 0.9266], ["O", 0.7661, 0.1641, 0.5381], ["Ga", 0.1748, 0.4283, 0.6192], ["O", 0.1587, 0.9744, 0.566], ["O", 0.745, 0.1805, 0.8279], ["O", 0.0738, 0.058, 0.4489], ["O", 0.9297, 0.9924, 0.5878], ["O", 0.6968, 0.3851, 0.5758], ["O", 0.404, 0.4748, 0.703], ["O", 0.8128, 0.1936, 0.9113], ["Ti", 0.6907, 0.7201, 0.8143], ["O", 0.8574, 0.8731, 0.9783], ["O", 0.5552, 0.2054, 0.5894], ["Ti", 0.5473, 0.1112, 0.7231], ["O", 0.2591, 0.6584, 0.8687], ["O", 0.9153, 0.4102, 0.6043], ["O", 0.3479, 0.2482, 0.9047], ["O", 0.9159, 0.5968, 0.5478], ["O", 0.2475, 0.0294, 0.7841], ["Ti", 0.4065, 0.0931, 0.9056], ["O", 0.4966, 0.151, 0.9539], ["Ti", 0.8224, 0.291, 0.5759], ["O", 0.995, 0.2263, 0.8257], ["O", 0.0007, 0.6068, 0.8867], ["O", 0.8875, 0.032, 0.8534], ["O", 0.2947, 0.1193, 0.5993], ["Ti", 0.6102, 0.5998, 0.92], ["O", 0.7846, 0.6391, 0.6107], ["O", 0.5966, 0.6495, 0.9779], ["O", 0.4135, 0.3309, 0.6252], ["O", 0.1176, 0.5014, 0.5136], ["O", 0.2952, 0.5446, 0.6203], ["Ti", 0.3997, 0.8365, 0.4944], ["Ga", 0.8914, 0.8378, 0.4859], ["O", 0.9218, 0.3576, 0.5292], ["O", 0.8072, 0.615, 0.8237], ["O", 0.8368, 0.003, 0.6803], ["O", 0.4454, 0.692, 0.9134], ["O", 0.5416, 0.3096, 0.8313], ["Ti", 0.6265, 0.1403, 0.4993], ["Ti", 0.6271, 0.636, 0.4764], ["Ti", 0.1461, 0.662, 0.5005], ["O", 0.397, 0.8652, 0.9744], ["O", 0.8417, 0.0165, 0.7674], ["Ga", 0.3469, 0.8215, 0.9233], ["O", 0.0656, 0.0989, 0.9043], ["O", 0.6949, 0.764, 0.7628], ["O", 0.7626, 0.742, 0.4706], ["O", 0.6355, 0.3051, 0.9314], ["O", 0.4663, 0.4018, 0.541], ["O", 0.6087, 0.7561, 0.5798], ["O", 0.4832, 0.1816, 0.5083], ["O", 0.1247, 0.2711, 0.4786], ["O", 0.3821, 0.3467, 0.982], ["O", 0.7039, 0.9736, 0.9166], ["O", 0.8644, 0.3844, 0.876], ["Ti", 0.088, 0.3482, 0.5258], ["Ti", 0.2922, 0.958, 0.8307], ["O", 0.9445, 0.8495, 0.9007], ["O", 0.9211, 0.9928, 0.5089], ["Ti", 0.7822, 0.8568, 0.8956], ["O", 0.3558, 0.8247, 0.8129], ["O", 0.6483, 0.296, 0.4777], ["O", 0.2818, 0.81, 0.617], ["O", 0.6987, 0.725, 0.9031], ["O", 0.3719, 0.9373, 0.8869], ["Ti", 0.5286, 0.1508, 0.8297], ["Ga", 0.4689, 0.3235, 0.9339], ["O", 0.448, 0.17, 0.7623], ["Ti", 0.4373, 0.5574, 0.7468], ["O", 0.8704, 0.199, 0.4616], ["O", 0.1629, 0.3233, 0.5773], ["O", 0.0213, 0.6611, 0.9668], ["O", 0.4008, 0.5023, 0.8516], ["O", 0.4356, 0.9384, 0.458], ["O", 0.6318, 0.6419, 0.4215], ["O", 0.0747, 0.1418, 0.6345], ["O", 0.9606, 0.2054, 0.7115], ["O", 0.5485, 0.5244, 0.6238], ["Ti", 0.8393, 0.1038, 0.721], ["O", 0.5295, 0.4992, 0.4668], ["Ti", 0.4884, 0.347, 0.4894], ["Ti", 0.0972, 0.219, 0.6827], ["Ga", 0.8583, 0.4949, 0.508], ["O", 0.0517, 0.7697, 0.5936], ["O", 0.7115, 0.974, 0.5973], ["Ga", 0.7596, 0.6916, 0.5548], ["O", 0.5194, 0.7336, 0.4965], ["O", 0.1438, 0.9243, 0.8476], ["O", 0.2245, 0.2875, 0.7927], ["Ti", 0.9202, 0.5266, 0.8512], ["Ti", 0.598, 0.7979, 0.721], ["O", 0.114, 0.2568, 0.9642], ["O", 0.7357, 0.5144, 0.9456], ["O", 0.2323, 0.5394, 0.9424], ["O", 0.879, 0.3479, 0.9703], ["Ti", 0.1097, 0.6581, 0.9255], ["O", 0.1116, 0.6265, 0.444], ["Ti", 0.9942, 0.1376, 0.485], ["O", 0.6949, 0.173, 0.7238], ["O", 0.8201, 0.1968, 0.6173], ["O", 0.0325, 0.4705, 0.8194], ["O", 0.6381, 0.0935, 0.445], ["Ti", 0.1123, 0.3316, 0.8291], ["O", 0.6028, 0.0299, 0.8019], ["O", 0.3761, 0.107, 0.8432], ["Ti", 0.7916, 0.0048, 0.5483], ["O", 0.5593, 0.117, 0.8832], ["O", 0.0449, 0.1736, 0.541], ["Ti", 0.2826, 0.1685, 0.7629], ["Ti", 0.7605, 0.0167, 0.8123], ["Ti", 0.3493, 0.5612, 0.902], ["O", 0.636, 0.742, 0.6703], ["O", 0.8957, 0.8722, 0.4324], ["Ti", 0.6671, 0.1291, 0.9327], ["Ga", 0.3154, 0.9462, 0.5886], ["Ti", 0.0215, 0.8825, 0.5603], ["O", 0.4087, 0.9017, 0.5448], ["O", 0.4674, 0.9871, 0.6117], ["Ti", 0.7911, 0.3634, 0.9276], ["O", 0.2174, 0.1667, 0.7134], ["O", 0.2703, 0.7523, 0.4723], ["Ga", 0.4108, 0.4758, 0.6509], ["Ga", 0.5645, 0.9206, 0.5733], ["O", 0.4863, 0.1502, 0.6759], ["O", 0.6997, 0.1059, 0.9825], ["O", 0.1456, 0.3188, 0.8809], ["O", 0.835, 0.8274, 0.5423], ["Ti", 0.1359, 0.1435, 0.5857], ["O", 0.1899, 0.795, 0.9304], ["O", 0.318, 0.5932, 0.7814], ["Ti", 0.6308, 0.6657, 0.6251], ["O", 0.8833, 0.4938, 0.4566], ["O", 0.6411, 0.9796, 0.5258], ["O", 0.551, 0.4909, 0.7763], ["Ti", 0.8687, 0.2069, 0.8589], ["O", 0.3628, 0.3337, 0.4577], ["Ti", 0.2061, 0.6862, 0.599], ["Ti", 0.4458, 0.1553, 0.6236], ["Ti", 0.5474, 0.4684, 0.8319], ["O", 0.2742, 0.0678, 0.9443], ["Ti", 0.1772, 0.2063, 0.9212], ["Ti", 0.9318, 0.5604, 0.5999], ["Ti", 0.5379, 0.3684, 0.5861], ["Ga", 0.8282, 0.0403, 0.6292], ["O", 0.5385, 0.6711, 0.8247], ["O", 0.7103, 0.5702, 0.5207], ["O", 0.4752, 0.7069, 0.7305], ["O", 0.0377, 0.7818, 0.5085], ["O", 0.6396, 0.5106, 0.874], ["O", 0.7427, 0.8608, 0.8388], ["Ti", 0.0224, 0.9703, 0.8775], ["O", 0.2345, 0.6847, 0.5466], ["Ti", 0.3638, 0.6688, 0.8253]]}, "definitions": "The barrier for holes is the channel's valence edge less the insulator's, and that for electrons is the insulator's conduction edge less the channel's. By our own rule, the glass's valence edge passes over one filled level for every 20 anions, which in oxides usually puts it 0.2 to 0.7 eV under the highest, and with nitrogen can put it further. Its conduction edge passes over up to as many empty levels that are spread over fewer than ten atoms.", "run_times": ["r²SCAN and HSE06 on the channel's crystal in our DFT code (8 atoms): 46 s on 16 vCPUs (Intel Xeon).", "melt, quench and vibrations of the glass with PET-MAD, 6 runs (116 atoms): 2,723 to 2,980 s each on 4 vCPUs (AMD EPYC).", "r²SCAN relaxation of the glass in our DFT code, 6 runs (116 atoms): 163 to 1,344 s each on 16 vCPUs (AMD EPYC).", "levels of the glass in our DFT code, once with HSE06 and twice with dielectric-dependent PBE0, 6 runs (116 atoms): 419 to 991 s each on 16 vCPUs (AMD EPYC, Intel Xeon).", "melt and quench of the insulator on the channel with PET-MAD, 10 runs (245 atoms): 866 to 1,186 s each on 16 vCPUs (Intel Xeon).", "r²SCAN relaxation of the stack in our DFT code, 10 runs (245 atoms): 267 to 731 s each on 16 vCPUs (Intel Xeon)."]}